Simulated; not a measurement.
{"formula": "Ti6Ir5Ga", "space_group": "C2/m", "property": "relaxed structure and formation energy", "method": {"name": "r²SCAN", "program": "dft", "known_error": "On alloys and other crystals with few anions or none in our tests, it missed measured formation enthalpies by 0.05 eV per atom and volumes by 1.5% on average. Its competing phases and elements may have used any of our builds. Put on one zero, their energies agreed within 0.13 meV per atom in nine of ten, but about one magnetic run in fifty ended in another state."}, "notes": ["The values with spin–orbit coupling rest on a further run, with no atom moved and the spins started along c. All the others leave it out.", "The hull is built from a list of measured and predicted phases of these elements, in the same method. Most of those were relaxed by a learned potential and then loosely by DFT, which in a few left the potential's cell as it was.", "In our tests the cohesive energies of 22 transition metals missed by 0.4 eV per atom on average, and a compound carries its elements' errors in proportion.", "The states at the Fermi level are averaged over about 0.1 eV.", "A label such as Ti1 counts that element's sites, in the structure's order.", "The formation energy is relative to ω-Ti (lower in r²SCAN than its usual form), fcc Ir and α-Ga.", "Our list of phases has no other structure of this formula, so none was compared.", "r²SCAN can give a metal moments that are too large, or that the real one lacks, and can choose the wrong order."], "values": {"formation_energy_eV_per_atom": -0.88, "energy_above_hull_meV_per_atom": 10, "cohesive_energy_eV_per_atom": 6.43, "band_gap_eV": 0.0, "states_at_fermi_level_per_eV_per_atom": 0.25, "unenhanced_sommerfeld_coefficient_mJ_per_K2_per_mol_of_atoms": 0.59, "density_g_per_cm3": 12.15, "volume_Å3_per_atom": 15.01, "magnetic_order": "antiferromagnetic", "kind_of_order_is_decided_in_this_method": true, "net_moment_μB_per_formula_unit": 0.0, "formation_energy_with_spin_orbit_eV_per_atom": -0.874, "band_gap_with_spin_orbit_eV": 0.0, "states_at_fermi_level_with_spin_orbit_per_eV_per_atom": 0.26, "dimensions_of_bonding": 3, "is_polar": false, "nearest_neighbours_Å": {"Ti–Ir": 2.56, "Ti–Ti": 2.57, "Ti–Ga": 2.71}, "neighbours": {"Ti1": "6 Ir (2 at 2.56, 2 at 2.59 and 2 at 2.71 Å), 2 Ga at 2.71 Å and 6 Ti at 2.96 to 3.34 Å", "Ti2": "5 Ti (1 at 2.57 and 4 at 2.94 to 3.34 Å), 7 Ir at 2.68 to 2.78 Å and 1 Ga at 2.79 Å", "Ir1": "8 Ti (4 at 2.71 and 4 at 2.78 Å), 2 Ga at 2.97 Å and 4 Ir (2 at 3.04 and 2 at 3.16 Å)", "Ir2": "8 Ti at 2.59 to 2.76 Å and 5 Ir at 2.93 to 3.16 Å", "Ir3": "8 Ti (2 at 2.56, 2 at 2.68 and 4 at 2.78 Å), 3 Ir (1 at 2.93 and 2 at 2.97 Å) and 2 Ga at 3.05 and 3.11 Å", "Ga": "8 Ti (4 at 2.71 and 4 at 2.79 Å) and 6 Ir (2 at 2.97, 2 at 3.05 and 2 at 3.11 Å)"}, "lowest_mixture_of_other_formulas": [{"formula": "TiIr", "space_group": "Cmmm", "share_of_atoms": 0.5, "formation_energy_eV_per_atom": -0.957, "structure_is_from": "OQMD"}, {"formula": "Ti2Ir", "space_group": "I4/mmm", "share_of_atoms": 0.25, "formation_energy_eV_per_atom": -0.781, "structure_is_by_analogy": true}, {"formula": "TiIrGa", "space_group": "P-62m", "share_of_atoms": 0.25, "formation_energy_eV_per_atom": -0.865, "structure_is_from": "Alexandria"}], "energy_above_that_mixture_meV_per_atom": 10}, "structure": {"cell": {"a": 13.7, "b": 5.934, "c": 4.528, "beta": 101.92}, "sites": [["Ti", "4g", 0, 0.2495, 0], ["Ti", "8j", 0.1759, 0.248, 0.6334], ["Ir", "2c", 0, 0, 0.5], ["Ir", "4i", 0.158, 0, 0.117], ["Ir", "4i", 0.3443, 0, 0.8926], ["Ga", "2d", 0, 0.5, 0.5]], "relaxed_in": "r²SCAN", "before_relaxation": {"source": "a calculated one from the Alexandria database", "space_group": "C2/m", "cell": {"a": 13.874, "b": 5.906, "c": 4.572, "beta": 102.72}, "sites": [["Ti", "4g", 0, 0.2498, 0], ["Ti", "8j", 0.1736, 0.2481, 0.6398], ["Ir", "2c", 0, 0, 0.5], ["Ir", "4i", 0.1597, 0, 0.1241], ["Ir", "4i", 0.3428, 0, 0.8883], ["Ga", "2d", 0, 0.5, 0.5]]}}, "notes_on_the_results": {"notes": ["DFT reaches this structure both by itself and after a learned potential has taken the relaxation's first steps. No distortion of lower symmetry was looked for, except any that an order of spins or orbitals brings, so the crystal may be unstable against one."]}, "run_times": {"relaxation_and_ground_state": ["The learned potential PET-MAD, first guess at the structure, which DFT may not use (12 atoms): 10 s on 4 vCPUs (AMD EPYC).", "r²SCAN single point, 5 runs (12 atoms): from 14 s (192 k-points, light settings) to 29 s (60 k-points, spin-polarised) on 4 vCPUs (AMD EPYC), summing to 90 s.", "r²SCAN single point, 32 runs: from 9 s (12 atoms, 192 k-points, spin-polarised, light settings) to 77 s (24 atoms, 288 k-points, spin-polarised) on 16 vCPUs (AMD EPYC), summing to 16 min.", "r²SCAN relaxation, 12 runs: from 15 s (12 atoms, 216 k-points, spin-polarised, 4 steps) to 90 s (12 atoms, 576 k-points, spin-polarised, 5 steps) on 16 vCPUs (AMD EPYC), summing to 9.7 min.", "r²SCAN single point, 15 runs (spin-polarised, light settings): from 41 s (24 atoms, 96 k-points) to 69 s (12 atoms, 192 k-points) on 16 vCPUs (AMD EPYC), summing to 14 min.", "r²SCAN single point with band energies (24 atoms, 288 k-points, bands at 164 k-points, spin-polarised): 1.9 min on 16 vCPUs (AMD EPYC).", "r²SCAN single point with density of states (24 atoms, 60 k-points, 480-point k-mesh for the density of states, spin-polarised): 43 s on 16 vCPUs (AMD EPYC).", "r²SCAN+SOC single point with density of states (24 atoms, 60 k-points, 480-point k-mesh for the density of states): 2.8 min on 16 vCPUs (AMD EPYC).", "Together these used 12 vCPU-hours."]}}